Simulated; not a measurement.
{"formula": "CaFeSi2O6", "space_group": "C2/c", "property": "the electronic and static permittivities, Born charges and optical vibrations at Γ", "method": {"name": "the dielectric response, starting from the crystal as relaxed in HSE06", "program": "our DFT code", "run_in": "HSE06", "as_run": ["Our DFT code calculated the response to a field and the vibrations at Γ by perturbation theory in HSE06, for the relaxed crystal, in its magnetic order. The force constants come from a coarser k-mesh than usual, on which soft polar vibrations come out too soft."], "by_quantity": ["birefringence: HSE06, of the electrons alone, at long wavelengths; in size", "refractive index: HSE06, of the electrons alone, at long wavelengths"], "in_general": "Perturbation theory gives the electronic permittivity and, except in most magnets, the Born charges. Where it can't take the ground state's functional, another stands in. Harmonic vibrations give the ions' part. Against measurements, r²SCAN's electronic permittivity was typically 5% off (HSE06's 2%), at worst 31% high or 66% low, and the top frequency 3%. Across 120 crystals, r²SCAN's static permittivity was typically 4% off below 20, and 21% above. Our DFT code gives the electrons' response and force constants. A repeat uses VASP. Our own scripts take slopes where runs give only forces or Berry phases, impose symmetry and sum rules, find the modes, and apply Gonze and Lee's formulas."}, "notes": ["Our DFT code calculated the response to a field and the vibrations at Γ by perturbation theory in HSE06, for the relaxed crystal, in its magnetic order. The force constants come from a coarser k-mesh than usual, on which soft polar vibrations come out too soft."], "structure": {"cell": {"a": 9.87, "b": 9.059, "c": 5.27, "beta": 105.15}, "sites": [["Ca", "4e", 0, 0.2023, 0.25], ["Fe", "4e", 0, 0.5922, 0.25], ["Si", "8f", 0.2119, 0.092, 0.7646], ["O", "8f", 0.1198, 0.4092, 0.1539], ["O", "8f", 0.1355, 0.2451, 0.6769], ["O", "8f", 0.1506, 0.0173, 0.0013]], "relaxed_in": "HSE06", "starting_structure": "a measured one from the Crystallography Open Database"}, "values": {"electronic_permittivity": 3.0, "static_permittivity": 9.2, "refractive_index": 1.732, "birefringence": 0.029, "lowest_optical_vibration_at_Γ_in_cm⁻¹": 105, "highest_vibration_at_Γ_without_the_longitudinal_shift_in_cm⁻¹": 1058, "highest_vibration_at_Γ_with_the_longitudinal_shift_in_cm⁻¹": 1135}, "notes_on_the_results": {"notes": ["Electronic permittivity ε∞, with the ions held: 2.98 along b, and from 2.96 to 3.06 in the plane of a and c, with a mean of 3.00. Well below the gap and above the vibrations, the mean gives a refractive index of 1.732, and the birefringence is 0.029.", "Born charges in e, as means over directions: Ca +2.46, Fe +2.31, Si +3.27, O1 −1.87 (principal values −2.33, −1.71 and −1.57), O2 −1.88 (principal values −2.59, −1.68 and −1.36), O3 −1.91 (principal values −2.86, −1.50 and −1.38).", "Static permittivity, with the ions free and the cell held: 8.26 along b, and from 7.73 to 11.8 in the plane of a and c, with a mean of 9.25. Of the 6.25 that the ions add to the mean, 1.19 comes from the vibration at 124 cm⁻¹ (kinetic energy 56% Ca, 29% O and 13% Fe), 0.89 from that at 179 cm⁻¹ (42% Fe, 29% O and 24% Ca) and 0.77 from that at 291 cm⁻¹ (40% O, 37% Ca, 12% Si and 11% Fe). The polar vibrations' mean frequency, weighted by what each adds and taken over inverse squares, is 200 cm⁻¹.", "Optical vibrations at Γ, without the longitudinal shift, run from 105 to 1058 cm⁻¹, and number 57. The lowest one's kinetic energy is 65% Ca, 13% O, 12% Si and 10% Fe, and the highest one's 57% O and 43% Si. With the field that a long polar wave brings, the highest frequency in any direction is 1135 cm⁻¹."]}, "run_times": {"this_calculation": ["Our DFT code, HSE06 DFPT Γ-point phonons with their ground state (20 atoms, 18 k-points, spin-polarised): 80 min on 16 vCPUs (AMD EPYC).", "Our DFT code, HSE06 single point (20 atoms, 40 k-points, spin-polarised): 4.5 min on 16 vCPUs (AMD EPYC).", "Our DFT code, HSE06 DFPT permittivity and Born charges with their ground state (20 atoms, 40 k-points, spin-polarised): 15 min on 32 vCPUs (Intel Xeon).", "Together these used 31 vCPU-hours."]}}